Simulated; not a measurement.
{"material": "amorphous Zn₆₈Zr₂₁Ga₁₁ oxide", "family": "amorphous oxide semiconductors", "design": {"base": "Zn", "second": "Ga", "second_percent": 11, "third": "Zr", "third_percent": 21, "fourth": null, "fourth_percent": 0}, "nominal_atomic_percent": {"Ga": 4.86, "O": 55.85, "Zn": 30.02, "Zr": 9.27}, "method": "One cell of this glass, which learned potentials quenched from the melt and DFT then relaxed. One cell's values scatter about the glass's. Springs kept the hot anions from pairing. So fast a quench leaves more disorder than a real glass has, and the composition may really crystallise or unmix. VASP then calculated the cells in r²SCAN+rVV10 at one k-point, without spin. A cell counts as relaxed if no force is over 0.15 eV/Å. A learned potential proposes how the ions follow a strain or a field, and directions in which it slides are pinned. That can leave one cell's modulus a fifth too high. The moduli are Voigt's averages, an upper bound. Neighbours are counted within 1.32 times the cation's usual distance to its three nearest anions, and their means are over the cations. The mean bond length averages each kind of bond's median. The formation energy is from the elements' crystals and molecules, whose runs had their own cutoff and k-meshes, with no correction. The electrons' responses are plain r²SCAN's. ε∞ is from our DFT code, by perturbation theory on a 3×3×3 mesh, with the cells as VASP had relaxed them. The ions' part of κ is VASP's, with Born charges from a finite field at one k-point. The spectrum is VASP's, of independent electrons on a 3×3×3 mesh, with the empty bands raised by HSE06's shift. Tauc's line is fitted where α is 30,000 to 200,000 per cm, and no gap is given where it ends well below the cells' lowest transitions. The index is at 633 nm, from our DFT code's ε∞, with that spectrum's dispersion.", "check_against_measurements": {"summary": "Against measurements on dense films and bulk glasses of oxides and oxynitrides, this method's mean error, and its root-mean-square error in a change, were: density 1% low and 5% (45 cases); Young's modulus 18% low and 21% (29 cases); index 1% high and 3% (34 cases); dielectric constant κ 3% low and 37% (76 cases); Tauc gap 13% low and 23% (31 cases, and 1 with no value). Over amorphous materials of all sorts, they were 1% high and 2% for 50 bond lengths, and 1% high and 13% for 53 coordination numbers. No formation energy or thermal conductivity was compared. Those cases had ε∞ from VASP's finite field at one k-point, so the index and κ with our DFT code's ε∞ haven't been compared with measurements.", "properties": {"density": {"bar": "met", "least_change_taken_as_resolved": "12%"}, "Young's modulus": {"bar": "missed, with an error in a change of 21% (23% among films), against a bar of 11% and 64% for predicting no change", "least_change_taken_as_resolved": "26%"}, "refractive index": {"bar": "missed, with an error in a change of 4.1% among films, against a bar of 3.5% and 19% for predicting no change", "least_change_taken_as_resolved": "7%"}, "dielectric constant κ": {"bar": "missed, with an error in a change of 37% (45% among films), against a bar of 15% and 90% for predicting no change", "least_change_taken_as_resolved": "57%"}, "mean bond length": {"bar": "missed, with an error in a change of 2.7% among films, against a bar of 2% and 22% for predicting no change", "least_change_taken_as_resolved": "4%"}, "mean coordination number": {"bar": "missed, with an error in a change of 13% (15% among films), against a bar of 10% and 69% for predicting no change", "least_change_taken_as_resolved": "17%"}}}, "atoms_in_the_cell": {"Ga": 4, "O": 54, "Zn": 30, "Zr": 9}, "density_g_per_cm3": 5.543, "youngs_modulus_gpa": 103.082, "mean_coordination": 4.698, "mean_bond_length_angstrom": 2.015, "formation_energy_ev_per_atom": -2.163, "static_dielectric_constant": 15.849, "refractive_index": 2.083, "bulk_modulus_gpa": 104.415, "shear_modulus_gpa": 38.594, "electronic_dielectric_constant": 4.182, "hse06_gap_between_levels_at_gamma_ev": 3.436, "failures": [], "structure_from_the_learned_potential": {"cubic_cell_side_angstrom": 10.582, "positions_angstrom": {"Ga": [[1.62, 6.255, 5.606], [6.666, 7.767, 7.564], [2.097, 7.392, 8.5], [9.34, 3.235, 3.253]], "O": [[8.83, 7.653, 0.348], [0.241, 7.358, 7.874], [10.074, 10.528, 2.76], [4.207, 1.873, 2.296], [7.909, 8.425, 2.782], [1.198, 7.916, 10.175], [1.708, 3.013, 0.944], [5.375, 6.325, 10.437], [4.891, 4.523, 2.286], [6.717, 8.683, 9.129], [0.038, 5.748, 1.251], [7.983, 2.31, 4.175], [9.024, 10.081, 8.036], [6.545, 4.095, 9.395], [0.554, 4.813, 6.249], [0.124, 8.084, 2.328], [3.081, 9.234, 4.41], [6.755, 1.315, 7.324], [7.492, 5.645, 1.722], [5.69, 4.103, 4.718], [2.812, 5.193, 4.656], [1.191, 2.628, 8.462], [3.203, 7.232, 1.944], [4.085, 3.472, 10.046], [5.889, 8.854, 6.208], [3.631, 8.321, 9.137], [6.794, 2.657, 1.589], [5.421, 7.315, 3.891], [3.854, 10.434, 6.958], [4.644, 3.754, 7.341], [9.958, 4.843, 9.328], [0.25, 2.232, 3.768], [4.981, 9.389, 1.398], [1.019, 10.201, 7.948], [8.291, 7.571, 6.682], [5.397, 0.87, 4.36], [8.631, 9.685, 5.234], [0.449, 7.585, 5.023], [2.734, 7.233, 6.721], [9.761, 4.917, 3.687], [2.108, 0.103, 2.573], [7.889, 10.482, 0.471], [8.577, 1.943, 9.264], [2.638, 2.085, 5.371], [5.696, 6.241, 7.519], [9.946, 1.87, 6.489], [2.501, 5.565, 8.897], [9.619, 2.768, 1.472], [0.614, 10.214, 5.411], [8.103, 4.219, 6.758], [2.889, 0.491, 10.201], [5.489, 0.78, 9.653], [0.069, 0.428, 0.047], [7.976, 6.384, 4.409]], "Zn": [[4.432, 0.636, 0.837], [8.185, 1.839, 0.622], [4.253, 8.627, 3.042], [2.109, 0.484, 6.47], [3.9, 8.582, 6.094], [3.725, 3.723, 5.609], [8.034, 2.327, 6.218], [9.554, 9.423, 1.131], [8.34, 3.995, 8.721], [1.466, 9.788, 9.915], [6.829, 9.4, 1.631], [9.55, 0.698, 4.58], [6.3, 4.396, 0.745], [4.182, 7.832, 0.316], [1.45, 7.009, 1.293], [3.522, 3.509, 1.402], [7.085, 7.097, 10.575], [0.94, 4.569, 8.163], [4.056, 10.179, 8.836], [0.841, 2.973, 5.475], [3.819, 5.911, 3.232], [6.373, 5.643, 3.41], [5.566, 2.499, 8.673], [3.41, 0.859, 3.907], [0.112, 4.076, 0.415], [9.236, 5.379, 5.614], [6.267, 4.717, 6.469], [10.081, 6.838, 9.686], [5.571, 0.339, 6.166], [2.552, 2.341, 9.73]], "Zr": [[4.515, 5.183, 8.917], [0.73, 1.332, 1.807], [1.058, 9.234, 3.715], [7.316, 8.24, 4.755], [5.919, 2.567, 3.361], [10.326, 1.202, 8.391], [7.347, 0.051, 9.031], [9.162, 6.558, 2.455], [10.065, 8.846, 6.698]]}}, "structure_relaxed_by_dft": {"cubic_cell_side_angstrom": 10.555, "positions_angstrom": {"Ga": [[1.604, 6.232, 5.582], [6.656, 7.735, 7.553], [2.086, 7.376, 8.48], [9.329, 3.248, 3.24]], "O": [[8.816, 7.646, 0.346], [0.234, 7.328, 7.852], [10.044, 10.506, 2.75], [4.182, 1.877, 2.31], [7.886, 8.415, 2.776], [1.201, 7.898, 10.157], [1.708, 3.007, 0.937], [5.354, 6.309, 10.42], [4.898, 4.53, 2.29], [6.701, 8.648, 9.124], [0.037, 5.724, 1.248], [7.979, 2.289, 4.16], [8.998, 10.053, 8.015], [6.522, 4.097, 9.357], [0.545, 4.795, 6.236], [0.12, 8.067, 2.317], [3.069, 9.233, 4.405], [6.739, 1.308, 7.306], [7.492, 5.635, 1.689], [5.671, 4.059, 4.708], [2.795, 5.163, 4.638], [1.194, 2.619, 8.426], [3.197, 7.22, 1.953], [4.085, 3.472, 10.031], [5.876, 8.831, 6.203], [3.636, 8.293, 9.098], [6.772, 2.652, 1.588], [5.403, 7.295, 3.885], [3.851, 10.421, 6.943], [4.62, 3.737, 7.333], [9.924, 4.831, 9.303], [0.266, 2.232, 3.745], [4.956, 9.374, 1.395], [1.016, 10.16, 7.927], [8.281, 7.525, 6.661], [5.429, 0.783, 4.298], [8.608, 9.653, 5.228], [0.424, 7.559, 4.998], [2.721, 7.211, 6.696], [9.767, 4.926, 3.692], [2.104, 0.085, 2.532], [7.87, 10.466, 0.47], [8.553, 1.938, 9.23], [2.64, 2.067, 5.354], [5.664, 6.222, 7.486], [9.925, 1.865, 6.471], [2.48, 5.549, 8.892], [9.595, 2.764, 1.463], [0.604, 10.194, 5.395], [8.082, 4.211, 6.737], [2.879, 0.492, 10.169], [5.475, 0.785, 9.637], [0.064, 0.443, 0.034], [7.948, 6.356, 4.395]], "Zn": [[4.4, 0.644, 0.843], [8.163, 1.847, 0.614], [4.239, 8.62, 3.041], [2.104, 0.481, 6.459], [3.895, 8.56, 6.086], [3.718, 3.707, 5.596], [8.021, 2.321, 6.207], [9.521, 9.401, 1.123], [8.313, 3.988, 8.695], [1.464, 9.761, 9.908], [6.8, 9.431, 1.657], [9.496, 0.703, 4.561], [6.277, 4.388, 0.73], [4.161, 7.817, 0.32], [1.454, 6.977, 1.299], [3.515, 3.52, 1.412], [7.065, 7.091, 0.015], [0.928, 4.555, 8.142], [4.057, 10.156, 8.817], [0.842, 2.965, 5.457], [3.821, 5.903, 3.241], [6.366, 5.616, 3.386], [5.542, 2.49, 8.644], [3.402, 0.828, 3.901], [0.109, 4.06, 0.402], [9.211, 5.396, 5.629], [6.245, 4.693, 6.451], [10.053, 6.822, 9.663], [5.57, 0.328, 6.137], [2.556, 2.347, 9.695]], "Zr": [[4.5, 5.185, 8.898], [0.733, 1.342, 1.8], [1.045, 9.221, 3.701], [7.286, 8.215, 4.738], [5.914, 2.53, 3.356], [10.303, 1.193, 8.379], [7.326, 0.045, 9.013], [9.149, 6.547, 2.455], [10.039, 8.826, 6.68]]}}, "run_times": ["r²SCAN response to a field in our DFT code, 4 runs (97 to 104 atoms): 25 to 31 s each on one H100."]}